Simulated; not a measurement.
{"formula": "VMn5Al4", "space_group": "P4/mmm", "property": "plasma frequency and Fermi velocity", "method": {"name": "r²SCAN", "program": "The DFT code and BoltzTraP2 26.3.1", "known_error": "In our tests on 28 metals, its plasma frequencies missed the measured ones by 13% in the median and were mostly too high, most of all in the magnets Fe and FeSn, at 1.7 and 2.6 times the measured."}, "notes": ["BoltzTraP2 interpolated the bands from 387 irreducible k-points. The sums over the Fermi surface are at 300 K, without spin–orbit coupling. The plasma frequency is Drude's, unscreened. All electrons are taken to have one mean free path λ, which isn't calculated. Correlations that make electrons heavier are left out.", "These are the figures of the magnetic order that is given, and can change much with that order.", "The remaining notes are on the crystal's structure and ground state.", "r²SCAN can give a metal moments that are too large, or that the real one lacks, and can choose the wrong order.", "r²SCAN's large moments on Mn made several metals' volumes over 5% too large in our tests."], "structure": {"cell": {"a": 3.071, "c": 14.857}, "sites": [["V", "1a", 0, 0, 0], ["Mn", "1d", 0.5, 0.5, 0.5], ["Mn", "2h", 0.5, 0.5, 0.0958], ["Mn", "2h", 0.5, 0.5, 0.3001], ["Al", "2g", 0, 0, 0.198], ["Al", "2g", 0, 0, 0.4001]], "relaxed_in": "r²SCAN", "starting_structure": "a calculated one from the Alexandria database"}, "values": {"plasma_frequency_eV": 4.53, "rms_fermi_velocity_1e5_m_per_s": 4.81, "resistivity_times_mean_free_path_1e-16_ohm_m2": 13.8, "lowest_plasma_frequency_eV": 3.32, "highest_plasma_frequency_eV": 5.03, "resistivity_times_mean_free_path_along_best_axis_1e-16_ohm_m2": 11.1, "resistivity_times_mean_free_path_along_worst_axis_1e-16_ohm_m2": 26.3, "spin_polarisation_of_current_percent": 65}, "ground_state": {"method": "r²SCAN", "program": "dft", "energy_above_hull_meV_per_atom": 51, "magnetic_order": "ferrimagnetic"}, "notes_on_the_results": {"notes": ["The plasma frequency is 5.03 eV in the ab plane and 3.32 along c, with a root mean square of 4.53.", "The resistivity times λ is 11.1 × 10⁻¹⁶ Ω m² in the ab plane and 26.3 along c, with a harmonic mean of 13.8.", "The mean plasma frequency is 4.12 eV for the majority spin and 1.90 eV for the minority spin, which add in squares. In these sums the two spins have 0.18 and 0.29 states per eV and atom, with root-mean-square velocities of 7.07 and 2.57 × 10⁵ m/s. With one relaxation time, the current's spin polarisation is 65%, in favour of the majority spin."]}, "run_times": {"this_property": ["r²SCAN single point with band energies, 5 runs (10 atoms, 676 k-points, spin-polarised): from 11 s (bands at 70 k-points) to 29 s (bands at 387 k-points) on 16 vCPUs, summing to 1.7 min.", "BoltzTraP2, band interpolation and Boltzmann transport, 3 runs (10 atoms): from 12 s (12 bands, 70 irreducible k-points) to 15 s (13 bands, 387 irreducible k-points) on 4 vCPUs (AMD EPYC), summing to 40 s.", "Together these used 29 vCPU-minutes."]}}